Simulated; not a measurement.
{"formula": "BaSr5O6", "space_group": "C2/m", "property": "band gap under pressure", "method": {"name": "r²SCAN, from cells of slightly less and more volume with the shape and atoms relaxed, at 0 K", "program": "dft", "known_error": "In our tests of r²SCAN on nine mostly stiff crystals without moments, the gap's dE/d ln V was on average 1.0 eV from the measured one and its dE/dP 7 meV per GPa, though a soft crystal's error per GPa can be many times that."}, "notes": ["The remaining notes are on the crystal's structure and ground state.", "The gap in r²SCAN is typically 20 to 30% too narrow, by our tests."], "values": {"gap_slope_with_pressure_meV_per_GPa": -16.2, "gap_slope_with_log_volume_eV": 1.45, "least_direct_gap_slope_with_log_volume_eV": 1.48, "hydrostatic_bulk_modulus_GPa": 89.5}, "structure": {"cell": {"a": 6.405, "b": 11.094, "c": 6.397, "beta": 109.5}, "sites": [["Ba", "2a", 0, 0, 0], ["Sr", "2d", 0, 0.5, 0.5], ["Sr", "4g", 0, 0.3335, 0], ["Sr", "4h", 0, 0.1682, 0.5], ["O", "4i", 0.2595, 0, 0.7438], ["O", "8j", 0.2426, 0.3275, 0.7458]], "relaxed_in": "r²SCAN", "starting_structure": "a calculated one from the Alexandria database"}, "ground_state": {"method": "r²SCAN", "program": "dft", "energy_above_hull_meV_per_atom": 16, "band_gap_eV": 3.44, "magnetic_order": "none"}, "notes_on_the_results": {"notes": ["With 2% less and more volume (steps of 0.02 in ln V), and the shape and atoms relaxed, the pressure changes by +1.87 and −1.71 GPa, which is a bulk modulus of 89.5 GPa. Each 1% of volume changes a by 0.33%, b by 0.34% and c by 0.33%, and the angles too.", "The r²SCAN gap changes by −31 meV when squeezed and by +27 meV when stretched, so dE/d ln V is 1.45 eV and dE/dP is −16.2 meV per GPa.", "The least direct gap changes by −32 meV when squeezed and by +28 meV when stretched, so its dE/d ln V is 1.48 eV and its dE/dP is −16.6 meV per GPa."]}, "run_times": {"this_property": ["r²SCAN relaxation in a fixed cell, 7 runs (12 atoms, 192 k-points): from 9 s (2 steps) to 58 s (3 steps) on 16 vCPUs, summing to 2.0 min.", "r²SCAN single point with band energies, 3 runs (12 atoms, 36 k-points, bands at 59 k-points): 11 s each on 4 vCPUs (AMD EPYC), summing to 33 s.", "Together these used 35 vCPU-minutes."]}}